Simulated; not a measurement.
{"formula": "Ru2CrAl", "space_group": "P4/mmm", "property": "plasma frequency and Fermi velocity", "method": {"name": "r²SCAN", "program": "The DFT code and BoltzTraP2 26.3.1", "known_error": "In our tests on 28 metals, its plasma frequencies missed the measured ones by 13% in the median and were mostly too high, most of all in the magnets Fe and FeSn, at 1.7 and 2.6 times the measured."}, "notes": ["BoltzTraP2 interpolated the bands from 468 irreducible k-points. The sums over the Fermi surface are at 300 K, without spin–orbit coupling. The plasma frequency is Drude's, unscreened. All electrons are taken to have one mean free path λ, which isn't calculated. Correlations that make electrons heavier are left out.", "These are the figures of the magnetic order that is given, and can change much with that order.", "The remaining notes are on the crystal's structure and ground state.", "r²SCAN can give a metal moments that are too large, or that the real one lacks, and can choose the wrong order."], "caution": "The crystal's structure or ground state is in some doubt; see the notes after the results.", "structure": {"cell": {"a": 2.951, "c": 6.018}, "sites": [["Ru", "2g", 0, 0, 0.2467], ["Cr", "1c", 0.5, 0.5, 0], ["Al", "1d", 0.5, 0.5, 0.5]], "relaxed_in": "r²SCAN", "starting_structure": "a calculated one from the Open Quantum Materials Database"}, "values": {"plasma_frequency_eV": 3.59, "rms_fermi_velocity_1e5_m_per_s": 3.94, "resistivity_times_mean_free_path_1e-16_ohm_m2": 17.4, "lowest_plasma_frequency_eV": 1.08, "highest_plasma_frequency_eV": 4.33, "resistivity_times_mean_free_path_along_best_axis_1e-16_ohm_m2": 11.9, "resistivity_times_mean_free_path_along_worst_axis_1e-16_ohm_m2": 189}, "ground_state": {"method": "r²SCAN", "program": "dft", "energy_above_hull_meV_per_atom": 0, "magnetic_order": "antiferromagnetic", "kind_of_order_is_decided_in_this_method": false}, "notes_on_the_results": {"notes": ["The plasma frequency is 4.33 eV in the ab plane and 1.08 along c, with a root mean square of 3.59. On their own k-mesh, these sums have 0.42 states per eV and atom at the Fermi level.", "The resistivity times λ is 11.9 × 10⁻¹⁶ Ω m² in the ab plane and 189 along c, with a harmonic mean of 17.4.", "The remaining notes are on the crystal's structure and ground state.", "The magnetic order is undecided, since the lowest states are too close to rank with confidence."]}, "run_times": {"this_property": ["r²SCAN single point with band energies, 5 runs (8 atoms, 2,048 k-points, spin-polarised): from 12 s (bands at 84 k-points) to 22 s (bands at 198 k-points) on 16 vCPUs (AMD EPYC), summing to 96 s.", "BoltzTraP2, band interpolation and Boltzmann transport, 3 runs (8 atoms): from 11 s (18 bands, 84 irreducible k-points) to 14 s (20 bands, 468 irreducible k-points) on 4 vCPUs (AMD EPYC), summing to 37 s.", "Together these used 28 vCPU-minutes."]}}